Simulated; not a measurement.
{"formula": "NbMnB4", "space_group": "P6/mmm", "property": "magnetocrystalline anisotropy and orbital moments", "method": {"name": "r²SCAN with spin–orbit coupling, in the projected form, by second variation, summed by tetrahedra", "program": "dft", "known_error": "On 20 ferromagnetic metals in our tests, given their measured structures and orders, it had the measured easy direction for 16 and the anisotropy constant within a factor of two for 10, but another order can reverse its sign. r²SCAN has no unique form for spins that can tilt. On 60 random magnets with small cells, in the DFT code but with smearing, older PAW data and coarser k-meshes, the spin–orbit part in its multicollinear form, which we trust less, differed from the projected form's by a median of 21%, and had the other sign for 6. In the projected form, second variation came within 10% of self-consistent runs for 56 of the 58 of those that had both."}, "notes": ["The anisotropy is for 0 K, and includes the dipolar energy. We haven't tested the orbital moments against measurements.", "The remaining notes are on the crystal's structure and ground state.", "r²SCAN can give a metal moments that are too large, or that the real one lacks, and can choose the wrong order."], "values": {"anisotropy_constant_MJ_per_m3": -0.43, "anisotropy_energy_meV_per_magnetic_atom": -0.14, "easy_plane_at_right_angles_to": "c", "direction_is_clear_of_the_k_point_error": true, "field_that_turns_it_out_of_the_plane_T": 1.7, "spin_magnetisation_T": 0.63, "orbital_moments_μB": {"spins along c": {"Nb": -0.004, "Mn": 0.013}, "spins along a": {"Nb": 0.0, "Mn": 0.001}}}, "structure": {"cell": {"a": 3.038, "c": 6.442}, "sites": [["Nb", "1a", 0, 0, 0], ["Mn", "1b", 0, 0, 0.5], ["B", "4h", "1/3", "2/3", 0.2634]], "relaxed_in": "r²SCAN", "starting_structure": "a calculated one from the Open Quantum Materials Database"}, "ground_state": {"method": "r²SCAN", "program": "dft", "energy_above_hull_meV_per_atom": 32, "magnetic_order": "ferromagnetic"}, "notes_on_the_results": {"notes": ["Spin–orbit coupling is added to the collinear state by second variation. In r²SCAN the spin moments within atomic spheres are Nb −0.06, Mn 2.86 μB.", "The spins lie in the plane at right angles to c. Along c they cost 0.139 meV per magnetic atom more, so K = −0.43 MJ/m³, to within about 0.02 from the k-points and how they are summed.", "In meV per magnetic atom, the energy along a less that along c is made of −0.074 from spin–orbit coupling in second variation with smearing, +0.005 from removing the smearing and −0.071 from the dipolar fields between the atoms (without a sample's shape). Half the change in each element's spin–orbit energy is Nb −0.062, Mn −0.014, B +0.000. That splits what two elements cause together equally between them, and would add up to the first part if second order were exact.", "Orbital moments are means over a site's atoms, projected on orthogonalised (Löwdin) atomic orbitals, in second variation, and positive where parallel to the atom's spin.", "As a magnet it has no easy axis, and so no magnetic hardness.", "The dipolar part is summed over the spin density of the run without spin–orbit coupling. It leaves out each atom's field on itself, taking an atom to be all the points that lie nearest to it.", "In its projected form, r²SCAN sees the spin density only along the direction that is being tested, so a tilt of the spins away from that direction has no exchange field.", "The finest k-mesh has 6,912 points. The directions' energies are summed on it by tetrahedra, which have no smearing but converge more slowly with the k-mesh. The density, the spin and orbital moments and the elements' shares have a Gaussian smearing of 0.1 eV. The PAW data and the cutoff, of 528 eV, are the defaults of the DFT code."]}, "run_times": {"this_property": ["r²SCAN single point (6 atoms, 864 k-points, spin-polarised): 16 s on 4 vCPUs (Intel Xeon).", "NumPy and SciPy, dipolar sum over the spin density: 4 s on 4 vCPUs (Intel Xeon).", "r²SCAN single point with force-theorem magnetic anisotropy, continued from the converged state (6 atoms, 864 k-points, 6,912-point k-mesh for the non-self-consistent bands, spin-polarised): 1.7 min on 4 vCPUs (Intel Xeon).", "Together these used 8.1 vCPU-minutes."]}}